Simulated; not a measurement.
{"formula": "MnNiP", "space_group": "P-62m", "property": "electric field gradients and quadrupole couplings", "method": {"name": "r²SCAN", "program": "our DFT code", "known_error": "In our tests on 74 crystals, none a known magnet or with a U, 83 quadrupole couplings lay typically 10% from the measured ones, but small ones can be far off, and in four salts with nearly degenerate d orbitals Fe's Mössbauer splittings were mostly 1.6 to 3 times too large."}, "notes": ["The gradients are for atoms at rest. Vzz is the tensor's principal value of largest size. A coupling is the size of eQVzz/h, for the isotope's tabulated quadrupole moment Q (Stone, IAEA, INDC(NDS)-0833, 2021). A site's number counts its element's sites in the structure's order.", "The gradient at Ni is less sure than the known error says. In our repeats of gradients over 0.3 × 10²¹ V/m² that passed our other checks, our DFT code's and VASP's sizes differed by over a quarter at 17 of 48 sites of Ni and 12 of 44 of Ir, against 4% of all others.", "The gradients are those of the magnetic state, whose order, uneven filling of the orbitals or slight distortion can give a site a gradient or an asymmetry that the structure's symmetry forbids. Where it makes a site's atoms differ, the largest is given. An NQR line leaves out the hyperfine field of that order, which would split it.", "The remaining notes are on the crystal's structure and ground state.", "A non-collinear magnetic order, of which none was calculated, may be lower.", "r²SCAN can give a metal moments that are too large, or that the real one lacks, and can choose the wrong order.", "r²SCAN's large moments on Mn made several metals' volumes over 5% too large in our tests."], "caution": "Some of these results are doubtful; see the notes after them.", "values": {"sites": {"Mn": {"Vzz_1e21_V_per_m2": -3.57, "asymmetry": 0.02, "Vzz_axis": "at right angles to c (towards a neighbouring P)", "isotope": "55Mn", "quadrupole_coupling_size_MHz": 28.5, "highest_NQR_line_MHz": 8.55}, "Ni": {"Vzz_1e21_V_per_m2": -1.31, "asymmetry": 0.05, "isotope": "61Ni", "quadrupole_coupling_size_MHz": 5.13, "highest_NQR_line_MHz": 2.57}, "P1": {"Vzz_1e21_V_per_m2": 0.6, "asymmetry": 0.0}, "P2": {"Vzz_1e21_V_per_m2": 1.48, "asymmetry": 0.0}}}, "structure": {"cell": {"a": 5.911, "c": 3.504}, "sites": [["Mn", "3f", 0.4011, 0, 0], ["Ni", "3g", 0.7453, 0, 0.5], ["P", "1a", 0, 0, 0], ["P", "2d", "1/3", "2/3", 0.5]], "relaxed_in": "r²SCAN", "starting_structure": "a calculated one from the Materials Project"}, "ground_state": {"method": "r²SCAN", "program": "our DFT code", "energy_above_hull_meV_per_atom": 0, "magnetic_order": "antiferromagnetic"}, "notes_on_the_results": {"notes": ["By Löwdin's projections, Mn's d orbitals hold 5.77 electrons, and dxy + dx²−y² − (dxz + dyz)/2 − dz² is −0.17, with z along the axis of Vzz. These counts move charge from anions to cations, so they compare only between sites with like neighbours, and to about 0.03 electron. A positive imbalance makes Vzz more positive, but uneven p orbitals, which aren't counted, often outweigh it.", "At Ni, P1 and P2, a coarser mesh of k-points may change the gradient by up to a quarter, or by 0.04 × 10²¹ V/m² where it is small."]}, "run_times": {"this_property": ["Our DFT code, r²SCAN single point with electric field gradients, 2 runs (18 atoms, spin-polarised): 15 s (567 k-points) and 39 s (1,089 k-points) on 16 vCPUs (AMD EPYC).", "Our DFT code, r²SCAN single point (18 atoms, 700 k-points, spin-polarised): 22 s on 16 vCPUs (AMD EPYC).", "Together these used 20 vCPU-minutes."]}}